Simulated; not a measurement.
{"formula": "PtAg8Au2", "space_group": "Immm", "property": "optical response and colour of a metal", "method": {"name": "r²SCAN", "program": "dft", "known_error": "In our tests on 21 metals, its reflectance near 633 nm missed the measured one by 4 percentage points in the median, but by 19 to 28 in copper, TiN and AuAl₂, and in an earlier test by 38 in VN."}, "notes": ["The spectrum is that of independent particles, without local fields or spin–orbit coupling. The free electrons' damping isn't calculated, but taken as 0.1 eV. The transitions between bands are smeared by 0.1 eV, and their lifetimes, which would smooth peaks and dips, are left out.", "A reflectance is a flat surface's at normal incidence, and the colour is that of its mirror reflection in daylight. They and ε are means over polarisations. The film is free-standing and has that mean ε, and the sunlight is AM1.5G. The sphere is far smaller than the wavelength, and a value for a range is a mean over photon energy.", "r²SCAN puts the filled d bands of Ag too high, so any transitions from them begin too low, in a true metal by some tenths of an eV.", "The lowest plasmon is taken as the first energy at which ε₁ rises through zero with an ε₂ under 2, or under 5 if that zero is sharp."], "values": {"unscreened_plasma_energy_of_free_electrons_eV": 6.31, "least_unscreened_plasma_energy_over_polarisations_eV": 5.83, "polarisation_of_plasmon_and_onset": "along a", "lowest_plasmon_eV": null, "interband_onset_eV": null, "reflectance_percent": {"450 nm": 58, "550 nm": 68, "633 nm": 72, "650 nm": 74}, "permittivity_at_633_nm": {"ε1": -12, "ε2": 9.5}, "interband_ε2": {"0.5 eV": 72, "0.75 eV": 56, "1 eV": 30, "1.25 eV": 16, "1.5 eV": 11, "2 eV": 9.0, "3 eV": 5.4, "5 eV": 3.9}, "plasmonic_quality_−ε1/ε2_at_633_nm": 1.2, "colour_CIELAB": {"L*": 86, "a*": -1, "b*": 8, "C*": 8}, "sunlight_absorbed_by_an_opaque_piece_percent": 24, "daylight_through_a_10_nm_film_percent": 39, "width_of_hyperbolic_range_eV": 0.0, "absorption_of_a_small_sphere_in_water_um2_per_um3": {"400 to 700 nm": 32, "700 to 1350 nm": 2.9}, "mean_interband_ε2_from_800_to_2500_nm": 34}, "structure": {"cell": {"a": 4.419, "b": 7.212, "c": 12.335}, "sites": [["Pt", "2a", 0, 0, 0], ["Ag", "4h", 0, 0.2049, 0.5], ["Ag", "4j", 0.5, 0, 0.1498], ["Ag", "8l", 0, 0.287, 0.1469], ["Au", "4i", 0, 0, 0.3013]], "relaxed_in": "r²SCAN", "starting_structure": "a calculated one from the Alexandria database"}, "ground_state": {"method": "r²SCAN", "program": "dft", "energy_above_hull_meV_per_atom": 78, "magnetic_order": "none"}, "notes_on_the_results": {"notes": ["The free electrons' plasma energy is 6.31 eV (6.9 along a, 5.8 along b and 6.1 along c). The plasmon is given for light polarised along a, where the crystal conducts best. That polarisation's ε₁ first rises through zero at 6.14 eV, but with an ε₂ of 2.6 that is too damped to count as a plasmon. With such a loss a zero counts only if its width is under a fifth of its energy, and this one's width is 3.42 eV. That polarisation has no plasmon up to 24 eV.", "For light polarised along a, the ε₂ of the transitions between bands is already over 1 at 0.3 eV, the lowest energy that is looked at, so no onset is given.", "At 633 nm, depending on the polarisation, it reflects 75% along a, 71% along b and 71% along c, a contrast of 4 points.", "The absorption of a small sphere of it in water has no strong, clear peak between 0.5 and 5 eV, but rises to 94 μm² per μm³ by 5 eV. The sphere's plasmon needs ε₁ near −3.5 and a small ε₂.", "From 6.09 eV to 6.33 eV, ε₁ is negative for one polarisation and positive for another, and that is the widest of several such stretches. But to count as hyperbolic it has to be larger in size than ε₂ in both, and no such range is 0.05 eV wide. Within that stretch it comes nearest at 6.20 eV, where ε is 0.09 + 2.6i along a, −0.12 + 2.9i along b and 0.11 + 2.9i along c."]}, "run_times": {"this_property": ["r²SCAN single point with independent-particle optics (11 atoms, 300 k-points, 150-point k-mesh for the optics, 169 bands, k·p interpolation between the k-points): 3.4 min on 4 vCPUs (Intel Xeon)."]}}